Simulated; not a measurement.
{"formula": "Li2IrO3", "space_group": "C2/m", "property": "the thermal expansion, the Grüneisen parameter, and the volume and bulk modulus when warm", "method": {"name": "quasi-harmonic phonons, starting from the crystal as relaxed in r²SCAN", "program": "The DFT code; the learned potential PET-OMAD; the learned potential PET-MAD; the learned potential PET-OMat", "settings": {"functional": "PBEsol", "axes": false}, "run_in": "PBEsol", "as_run": ["In PBEsol the crystal relaxed again into space group P-1. So a difference from a value for the ground state's structure may be partly the structure's."], "by_quantity": ["bulk modulus: PBEsol, Reuss's bound at 300 K, on the crystal relaxed again in that", "Grüneisen parameter: PBEsol, quasi-harmonic to first order, at 300 K, on the crystal relaxed again in that; relaxed again into space group P-1", "heat capacity: PBEsol, quasi-harmonic to first order, at constant pressure, with the electrons' part, if any, at 300 K, on the crystal relaxed again in that; relaxed again into space group P-1", "linear thermal expansion: PBEsol, quasi-harmonic to first order, at 300 K, on the crystal relaxed again in that; relaxed again into space group P-1; a mean over directions"], "in_general": "Phonons at a few wavevectors are calculated with the crystal pulled and pushed, after relaxing it in the chosen functional. Grüneisen's relation gives the expansion, at the volume of 0 K. Further anharmonicity and magnetic disorder are left out. For 50 simple crystals at 300 K, PBEsol and r²SCAN were typically 5–10% off measurement, and one time in ten a quarter off (Adachi, 2009; Corruccini and Gniewek, 1961; others). The DFT code gives the forces and stresses. Our own scripts take the compliance and the phonons by finite differences, and sum over the modes. Learned potentials, on structures that they relaxed, usually guide the choice of wavevectors and swelling.", "caveats": ["Learned potentials only chose its wavevectors and screened its stability.", "Here the full approximation takes each frequency as a straight line in the strain. In our test on seven cubic crystals, a fifth to a third of its rise over the first-order value came from that simplification.", "This first-order formula was chosen here over the full quasi-harmonic one because it matched measured expansions better, and this crystal may have been among those compared."]}, "caution": "Some of these results are doubtful; see the notes after them.", "structure": {"cell": {"a": 5.051, "b": 8.872, "c": 5.097, "beta": 108.97}, "sites": [["Li", "2a", 0, 0, 0], ["Li", "2d", 0, 0.5, 0.5], ["Li", "4g", 0, 0.3426, 0], ["Ir", "4h", 0, 0.17, 0.5], ["O", "4i", 0.2334, 0, 0.7318], ["O", "8j", 0.25, 0.1702, 0.2613]], "relaxed_in": "r²SCAN", "starting_structure": "a calculated one from the Open Quantum Materials Database"}, "values": {"mean_linear_thermal_expansion_at_300_K_by_PBEsol_in_10⁻⁶/K": "17.6 (relaxed again into space group P-1)", "mean_linear_thermal_expansion_from_300_to_1000_K_by_PBEsol_in_10⁻⁶/K": null, "mean_Grüneisen_parameter_at_300_K_by_PBEsol": "1.66 (relaxed again into space group P-1)", "thermal_pressure_coefficient_at_300_K_by_PBEsol_in_MPa/K": "5.85 (relaxed again into space group P-1)", "Reuss_bulk_modulus_at_300_K_by_PBEsol_in_GPa": "105.3 (and 118.7 at 0 K without vibrations)", "heat_capacity_at_constant_pressure_at_300_K_by_PBEsol_in_J/(K·mol_of_atoms)": "19.5 (relaxed again into space group P-1)", "volume_at_300_K_with_vibrations_by_PBEsol_in_Å³_per_atom": "9.08 (and 8.87 without them)", "mean_linear_thermal_expansion_at_300_K_in_the_full_quasi-harmonic_approximation_by_PBEsol_in_10⁻⁶/K": 20.1, "share_of_the_positive_part_of_the_expansion_at_300_K_that_modes_with_a_negative_Grüneisen_parameter_cancel_by_PBEsol_in_%": 0}, "notes_on_the_results": {"notes": ["Thermal expansion, quasi-harmonic to first order, in the DFT code with PBEsol, after relaxing the crystal again in that method, to 8.87 Å³ per atom and space group P-1. There it has lost its moments, so these are the phonons of another electronic state. The phonons are frozen waves at one special wavevector, in a supercell of 24 atoms, with the crystal pulled and pushed by up to 0.8%. The wavevectors were chosen by the learned potentials PET-OMAD and PET-MAD, which give 19.6 and 23.1 × 10⁻⁶/K for the mean coefficient, on structures that the potentials relaxed and DFT didn't. In our tests such a set typically missed a denser one's mean coefficient by 1%, and one time in ten by 4%.", "Structure in PBEsol: {\"group\": \"P-1\", \"cell\": {\"a\": 4.953, \"b\": 4.963, \"c\": 5.052, \"alpha\": 81.36, \"beta\": 71.64, \"gamma\": 64.64}, \"sites\": [[\"Li\", \"1a\", 0, 0, 0], [\"Li\", \"1f\", 0.5, 0, 0.5], [\"Li\", \"2i\", 0.1564, 0.6803, 0.5006], [\"Ir\", \"2i\", 0.3456, 0.3453, 0.9981], [\"O\", \"2i\", 0.0718, 0.3487, 0.7802], [\"O\", \"2i\", 0.2716, 0.0037, 0.22], [\"O\", \"2i\", 0.4067, 0.6813, 0.7415]]} Neighbours: Li1 has 6 O (2 at 2.00, 2 at 2.01 and 2 at 2.12 Å) [LiO₆ octahedron, angles 87 to 93°]. Li2 has 6 O (2 at 1.97, 2 at 2.07 and 2 at 2.28 Å) [LiO₆ octahedron, uneven bonds, angles 85 to 95°]. Li3 has 6 O at 1.99 to 2.25 Å [LiO₆ octahedron, uneven bonds, angles 84 to 97°]. Ir has 6 O at 1.99 to 2.06 Å and 1 Ir at 2.60 Å [IrO₆ octahedron, angles 80 to 100°]. O1 and O2 have 2 Ir at 1.99 to 2.06 Å and 4 Li at 2.00 to 2.28 Å. O3 has 4 Li at 1.97 to 2.25 Å and 2 Ir at 2.02 Å. The shortest Li–Li distance is 2.78 Å and Li–Ir 2.89 Å.", "At 300 K the mean linear coefficient is 17.6 × 10⁻⁶/K. The mean coefficient is 8.2 at 100 K, 14.6 at 200 K, 19.0 at 400 K, 19.7 at 500 K and 20.4 at 700 K. By 1000 K its mean length has changed by over 1.7%, beyond which this first-order theory isn't trusted. At face value, and if the crystal stays solid, it gives 20.8 at 1000 K, 21.0 at 1300 K and an average of 20.0 from 300 to 1000 K, which isn't counted as a result. The modes and the stiffness are kept as at 0 K, so a real crystal's coefficient usually rises further when hot.", "At 300 K the coefficient is the mean Grüneisen parameter, 1.66, times the heat capacity, 3.51 J/(K cm³), over three times the bulk modulus, 110.9 GPa by Reuss's bound, all at the volume that zero-point motion gives at 0 K. The first two multiply to the thermal pressure coefficient, by which the pressure rises at fixed volume: 5.85 MPa/K. The full quasi-harmonic approximation, which lets the crystal soften as it swells, gives 20.1 × 10⁻⁶/K, and in insulators tends to overshoot. Here the full approximation takes each frequency as a straight line in the strain. In our test on seven cubic crystals, a fifth to a third of its rise over the first-order value came from that simplification.", "The lowest third of the modes, at 177 cm⁻¹ on average and with 42% of their kinetic energy on Ir, have a Grüneisen parameter of 2.35, and add 10.2 × 10⁻⁶/K to the mean coefficient. For the middle third (368 cm⁻¹, 61% on Li) those are 1.45 and 5.2, and for the highest (551 cm⁻¹, 89% on O) 0.84 and 2.2. In our test, a finer set of wavevectors typically moved such a parameter by under 0.1, but by up to 0.4, and a frequency by up to 6%. No mode at these wavevectors has a negative Grüneisen parameter.", "Zero-point motion changes the static crystal's volume by +1.32%, and warming to 300 K by a further +0.95%, which makes 9.08 Å³ per atom. That takes the bulk modulus from the static crystal's 118.7 GPa to 105.3. The heat capacity at 300 K is 19.0 J/(K·mol of atoms) at constant volume, and 19.5 at constant pressure.", "The calculated modes' frequencies follow, in cm⁻¹ at the volume of 0 K, with each one's Grüneisen parameter under an even pressure in brackets. At q = (0, 1/2, 0): 85 (3.21), 100 (0.48), 105 (6.86), 147 (3.13), 170 (2.06), 171 (1.21), 174 (1.05), 208 (2.11), 213 (3.34), 241 (0.74), 249 (1.43), 262 (2.31), 284 (1.87), 309 (2.01), 317 (0.82), 318 (1.05), 331 (2.04), 338 (2.17), 370 (0.90), 394 (1.60), 419 (0.70), 431 (1.31), 442 (1.39), 462 (1.35), 473 (0.94), 492 (0.82), 500 (1.03), 507 (0.86), 520 (0.91), 531 (0.99), 548 (0.81), 570 (0.59), 573 (0.68), 599 (0.82), 644 (0.85), 652 (0.78). Here q is in the reciprocal axes of the conventional cell.", "In DFT the crystal is stable at the wavevectors that were calculated, near the volume that zero-point motion gives it, and hasn't been tested elsewhere. It is stable throughout the zone in the learned potentials PET-OMAD, PET-MAD and PET-OMat, on structures that the potentials relaxed and DFT didn't. Left out are defects, melting and other changes of phase, and any anharmonicity beyond the modes' shift with strain.", "In PBEsol the crystal relaxed again into space group P-1. So a difference from a value for the ground state's structure may be partly the structure's."], "on_the_method": {"caveats": ["The wavevectors were chosen by the learned potentials PET-OMAD and PET-MAD, which give 19.6 and 23.1 × 10⁻⁶/K for the mean coefficient, on structures that the potentials relaxed and DFT didn't. In our tests such a set typically missed a denser one's mean coefficient by 1%, and one time in ten by 4%.", "For the middle third (368 cm⁻¹, 61% on Li) those are 1.45 and 5.2, and for the highest (551 cm⁻¹, 89% on O) 0.84 and 2.2. In our test, a finer set of wavevectors typically moved such a parameter by under 0.1, but by up to 0.4, and a frequency by up to 6%."]}}, "run_times": {"this_calculation": ["PBEsol single point (24 atoms, 48 k-points, spin-polarised): 22 s on 4 vCPUs (Intel Xeon).", "PBEsol single point, 89 runs: from 4 s (12 atoms, 560 k-points) to 23 s (24 atoms, 252 k-points) on 16 vCPUs, summing to 15 min.", "PBEsol relaxation (24 atoms, 210 k-points, 9 steps): 17 s on 16 vCPUs (AMD EPYC).", "The learned potential PET-OMAD, relaxation, and quasi-harmonic phonons in supercells (12-atom unit cell): 47 s on 4 vCPUs (AMD EPYC).", "The learned potential PET-MAD, relaxation, and quasi-harmonic phonons in supercells (12-atom unit cell): 1.7 min on 4 vCPUs (AMD EPYC).", "The learned potential PET-OMat, relaxation, and quasi-harmonic phonons in supercells (12-atom unit cell): 75 s on 4 vCPUs (AMD EPYC).", "Together these used 4.4 vCPU-hours."]}}